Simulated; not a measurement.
{"formula": "LiYbCu2P2", "space_group": "P-3m1", "property": "magnetic ordering temperature, exchange couplings and magnons", "method": {"name": "r²SCAN linear response, with a classical Monte Carlo", "program": "The DFT code and UppASD 6.0.2"}, "notes": ["The spins are turned slightly, with all the electrons free to relax, and the energy is mapped on E = −Σ J e·e over pairs of unit vectors, so a positive J favours parallel spins.", "The response is on a k-mesh of 512 points, with 132 empty bands and a smearing of 0.1 eV.", "The Curie–Weiss temperature is much rougher than an ordering temperature, and can have the wrong sign where couplings compete.", "The remaining notes are on the crystal's structure and ground state.", "r²SCAN binds trivalent Yb too weakly, by about 0.6 eV for each Yb atom beyond its usual error, and divalent YbCl₂ by 0.4, in our tests against measurement. It also puts Yb's filled 4f levels too high, which narrows the gap of a compound of divalent Yb or closes it."], "caution": "Some of these results are doubtful; see the notes after them.", "values": {"neel_temperature_K": null}, "structure": {"cell": {"a": 3.955, "c": 6.537}, "sites": [["Li", "1a", 0, 0, 0], ["Yb", "1b", 0, 0, 0.5], ["Cu", "2d", "1/3", "2/3", 0.1642], ["P", "2d", "1/3", "2/3", 0.7641]], "relaxed_in": "r²SCAN", "starting_structure": "a calculated one from the Materials Project"}, "ground_state": {"method": "r²SCAN", "program": "dft", "energy_above_hull_meV_per_atom": 0, "magnetic_order": "antiferromagnetic"}, "notes_on_the_results": {"notes": ["Because of the f moments of Yb, none of the figures below is given as a value.", "In this calculation it is a metal. Its spins are Yb 0.41 μB, with what they induce around them. Spin–orbit coupling is left out, and the functional describes the f moments of Yb badly, so what follows may be far from the truth.", "The chief couplings in meV, each with the first atom's number of such neighbours and how their spins lie: Yb–Yb −0.45 (6 at 3.96 Å, 67% opposed), −0.16 (12 at 7.64 Å, 67% opposed), −0.06 (6 at 7.91 Å, parallel), −0.22 (6 at 9.47 Å, 67% opposed), −0.03 (6 at 9.47 Å, 67% opposed).", "All of one atom's couplings add up to: Yb +1.60 meV. In such a sum each counts as positive where it favours this order. The model fades them out between 7 and 14 Å, and each sum is of the faded ones, though the chief couplings are given whole. Pairs that the crystal's symmetry relates have different couplings in this order, which no Heisenberg model on a rigid lattice would give. The couplings are therefore averaged, and then add up to: Yb +1.43 meV. In the model, parallel spins lie 3.7 meV per spin above this order, with the structure held.", "Cooled in UppASD, the model ends in a spiral or canted state, 0.21 meV per spin below this order. That gain is 22.4% of the cooled state's energy. In that state the Yb–Yb pairs at 3.96 Å that are parallel in this order have a mean cosine of −0.50, and the Yb–Yb pairs at 7.64 Å that are opposed in this order have a mean cosine of +0.50. That is for the averaged couplings. With those that were calculated, a small turn lowers this order's energy.", "In a classical Monte Carlo (UppASD) the cooled state orders at 4.1 K, against 7.1 K in mean field. That state isn't the collinear order that was calculated. Couplings from small turns may not hold so far from the calculated order, so they suggest only that turning some spins would lower it. Moments this small change their size as they turn, which the model leaves out, so the temperatures may be wrong by a factor of two or more. The Curie–Weiss temperature is −23 K.", "The remaining notes are on the crystal's structure and ground state.", "DFT often gives a metal weak moments that the real one lacks, so this one's may not be real.", "Spin–orbit coupling takes the ground state's density of states at the Fermi level from 0.69 to 0.98 per eV per atom. So large a change may come from a sharp peak, and is then unreliable.", "Spin–orbit coupling takes the ground state's largest spin moment from 0.38 to 0.23 μB."]}, "run_times": {"this_property": ["r²SCAN single point (12 atoms, 80 k-points, spin-polarised, light settings): 50 s on 4 vCPUs (AMD EPYC).", "r²SCAN single point with exchange couplings (12 atoms, 512 k-points, spin-polarised): 22 min on 16 vCPUs (AMD EPYC).", "UppASD, classical Heisenberg Monte Carlo temperature scan with the model's ground state (2 spins and 130 couplings per cell, supercells of some thousands of spins): 63 s on 16 vCPUs (AMD EPYC).", "Together these used 6.1 vCPU-hours."]}}